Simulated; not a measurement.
{"formula": "GeSb2Te4", "space_group": "R3m", "property": "Raman spectrum", "method": {"name": "harmonic modes at Γ, from force constants by displacements in r²SCAN+rVV10, and Born charges and Raman tensors by perturbation theory in r²SCAN, with Placzek's formula for a powder's areas at 532 nm and 300 K, off resonance", "program": "The DFT code, with our own scripts for the modes, their symmetries and their areas", "known_error": "In our tests on 40 insulators, half of 110 measured Raman lines were met within 1.4%, and nine in ten within 7%."}, "notes": ["Strongest means of largest area. Widths aren't calculated, and a narrow line may stand taller.", "Only a few kinds of bond are examined in naming a mode's motion, so it may also stretch others.", "Polar modes are given at their transverse frequencies, with only the Raman area that is scattered within about 15 cm⁻¹ of those. Their longitudinal and oblique waves scatter at other frequencies, and are left out of the lines, the total and the shares.", "The values leave out spin–orbit coupling.", "The remaining notes are on the crystal's structure and ground state.", "Without spin–orbit coupling, a narrow gap in r²SCAN+rVV10 of a compound of Sb, Te, Hg or Tl can be too wide as well as too narrow.", "With spin–orbit coupling a gap in r²SCAN+rVV10 is usually too narrow, so it needn't be nearer the real one than the gap without."], "caution": "Some of these results are doubtful; see the notes after them.", "structure": {"cell": {"a": 4.223, "c": 42.779}, "sites": [["Ge", "3a", 0, 0, 0], ["Sb", "3a", 0, 0, 0.2422], ["Sb", "3a", 0, 0, 0.4816], ["Te", "3a", 0, 0, 0.1081], ["Te", "3a", 0, 0, 0.3663], ["Te", "3a", 0, 0, 0.6164], ["Te", "3a", 0, 0, 0.8624]], "relaxed_in": "r²SCAN+rVV10", "starting_structure": "a calculated one from the Materials Project"}, "values": {"lines_allowed_by_symmetry": 12, "strongest_line_cm-1": null, "strongest_line_percent_of_area": null, "strongest_line_efficiency_1e-9_per_cm_per_sr": null, "total_efficiency_1e-9_per_cm_per_sr": null, "lines": [{"frequency_cm-1": 36, "symmetry": "E", "area_percent_of_strongest": null, "kinetic_energy_and_motion": "Te 54%, Ge 26%, Sb 20%"}, {"frequency_cm-1": 48, "symmetry": "E", "area_percent_of_strongest": null, "kinetic_energy_and_motion": "Sb 53%, Te 46%"}, {"frequency_cm-1": 53, "symmetry": "A1", "area_percent_of_strongest": null, "kinetic_energy_and_motion": "Te 65%, Ge 23%"}, {"frequency_cm-1": 69, "symmetry": "A1", "area_percent_of_strongest": null, "kinetic_energy_and_motion": "Te 65%, Sb 34%"}, {"frequency_cm-1": 85, "symmetry": "E", "area_percent_of_strongest": null, "kinetic_energy_and_motion": "Sb 50%, Te 47%; stretches Sb–Te"}, {"frequency_cm-1": 101, "symmetry": "E", "area_percent_of_strongest": null, "kinetic_energy_and_motion": "Te 96%"}, {"frequency_cm-1": 110, "symmetry": "E", "area_percent_of_strongest": null, "kinetic_energy_and_motion": "Te 56%, Sb 41%; stretches Sb–Te"}, {"frequency_cm-1": 116, "symmetry": "A1", "area_percent_of_strongest": null, "kinetic_energy_and_motion": "Te 99%; stretches Sb–Te"}, {"frequency_cm-1": 140, "symmetry": "E", "area_percent_of_strongest": null, "kinetic_energy_and_motion": "Ge 57%, Te 40%; stretches Ge–Te"}, {"frequency_cm-1": 162, "symmetry": "A1", "area_percent_of_strongest": null, "kinetic_energy_and_motion": "Sb 56%, Te 40%; stretches Sb–Te"}, {"frequency_cm-1": 176, "symmetry": "A1", "area_percent_of_strongest": null, "kinetic_energy_and_motion": "Sb 62%, Te 37%; stretches Sb–Te"}, {"frequency_cm-1": 187, "symmetry": "A1", "area_percent_of_strongest": null, "kinetic_energy_and_motion": "Ge 62%, Te 32%; stretches Ge–Te"}], "optical_modes_by_where_symmetry_allows_them": {"Raman and infrared": "6A1 + 6E"}, "mean_electronic_permittivity": 39.53}, "ground_state": {"method": "r²SCAN+rVV10", "program": "dft", "energy_above_hull_meV_per_atom": 17, "magnetic_order": "none"}, "notes_on_the_results": {"notes": ["In r²SCAN+rVV10 the crystal has almost no gap, so any laser would be in resonance.", "In r²SCAN+rVV10 the least direct gap is only 0.32 eV, under our limit of 0.7 eV, below which a response of third order depends strongly on the gap, and may not be converged. So the lines' areas are unsettled, and nothing that rests on them counts as a value.", "Its lines under 50 cm⁻¹ aren't counted among the strongest, in the shares or in the efficiencies. They lie close to the laser's own line, and their areas go nearly as the inverse square of an unsure frequency. As calculated, and in percent of the strongest line above 50 cm⁻¹, those areas are 31 at 36 and 4 at 48 cm⁻¹.", "By the unsettled areas, the line of largest area above 50 cm⁻¹, at 110 cm⁻¹ and of symmetry E, has an efficiency of 8137231 × 10⁻⁹ per cm and steradian, and 60% of the area of all the transverse lines above 50 cm⁻¹. Together, they have 13529027 × 10⁻⁹ per cm and steradian.", "For the three strongest lines above 50 cm⁻¹ by the unsettled areas, the sites with at least 15% of the kinetic energy are: Te1 (33%), Sb1 (22%), Sb2 (19%) and Te3 (17%) in the E line at 110 cm⁻¹; Te4 (49%) and Te3 (35%) in the E line at 101 cm⁻¹; Sb1 (47%) and Te3 (26%) in the A1 line at 162 cm⁻¹. An element's sites are numbered in the structure's order.", "With a least direct gap of only 0.32 eV in r²SCAN+rVV10, the Raman strengths are rough, and in our test a gap of 1.2 eV gave ZnO the wrong strongest line. They grow fast as a gap narrows, so any error in the gap shows in them, and a laser of 2.33 eV that is near the real gap, or above it, gives other strengths, by resonance.", "A separate calculation of its harmonic spectrum, by frozen waves, found no imaginary mode at its own wavevectors.", "The remaining notes are on the crystal's structure and ground state.", "The crystal's relaxation moved far from the starting structure.", "Another structure of this formula, one from Alexandria in space group R-3m, lies 9 meV per atom below the crystal."]}, "run_times": {"this_property": ["r²SCAN+rVV10 finite-difference Γ-point phonons with their ground state (7 atoms, 196 k-points): 57 s on 16 vCPUs (AMD EPYC).", "r²SCAN DFPT permittivity and Born charges with their ground state (7 atoms, 196 k-points, 3,136-point k-mesh for the density and further k-points of its own for the field's response): 3.6 min on 16 vCPUs (AMD EPYC).", "r²SCAN DFPT Raman tensors and χ⁽²⁾ with their ground state (7 atoms, 49 k-points, 2,646-point k-mesh for the density and further k-points of its own for the field's response): 39 min on 16 vCPUs (AMD EPYC).", "Together these used 12 vCPU-hours."]}}